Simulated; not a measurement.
{"guest": "F", "face": "CoSi₂(111)", "about": "F on the face and between the atoms under it. That bears on whether it gathers at the face of a growing film of CoSi2, or is buried in it. The face was cut from the crystal with a = 5.35 Å, with Si outermost. ", "coverage": "1 F atom in the cell, or 2.0 on each nm²", "method": "Plane-wave PAW DFT in VASP 6.6.1, with its usual datasets at 450 eV. rev-vdW-DF2 made the structures, from the proposals of the learned potential PET-MAD. RPBE, BEEF-vdW and r²SCAN+rVV10 are single points on those, with all lengths scaled to each one's own lattice. The face is an ideal one, in a small cell with no other defect, and energies are electronic unless they say otherwise. The slab is Co16Si32, 10.7 Å thick with its lowest 12 atoms held, in a cell of 0.50 nm² by 24.3 Å. Its k-mesh is 3×3 for structures and 5×5 for energies, which are extrapolated from a Gaussian smearing of 0.2 eV, and have a dipole correction. The slab's runs have no spin, and each state was tested for a magnet from one start in rev-vdW-DF2. Against rev-vdW-DF2's, lengths are +0.7% in RPBE, +0.2% in BEEF-vdW, -0.7% in r²SCAN+rVV10. A depth is measured from the surface that a ball of radius 4 Å traces as it rolls over the film's nuclei. An atom is on the face where that is negative, shallow down to 2.58 Å, and deep from there to 5.16 Å.", "search": "PET-MAD relaxed 110 starts of the atom, on the face and under it, and found 11 minima that leave the other atoms on their sites. DFT relaxed the lowest few of each zone, and also started in up to three shallow holes where PET-MAD has no minimum. A zone's state is the lowest that ended there. Any structure in which whole planes of the film had slid was set aside, even if lower, since these values are for the unfaulted film. PET-MAD then tried 11 bands between near minima, and 48 pushes of the atom. A top is the highest saddle that DFT converged on the lowest route that was found between two states, and was followed down on both sides. A route may begin at any site on the face whose depth is less than −0.8 Å, since moves along the face are taken to be easier. A lower state or route may exist, and a hop this near the face needn't have the bulk's barrier. Last, as a test, each buried state with a film atom over 0.6 Å off its clean site was shaken at random, by about 0.08 Å an atom, and relaxed again. One such shake can miss an unstable state.", "known_errors": ["Our check against measurements, mostly quoted ones, had only lone atoms in pure metals, with no halogen and only two on a lattice site. It added the interstitials' zero-point energies. For the deepest H's energy against the enthalpy of solution in the bulk, in 14 cases (H), rev-vdW-DF2 was off by a mean 0.11 eV (24% of their mean size), and by 21% in the changes between them, which met our mark. The first figure is 42% in RPBE, 52% in BEEF-vdW and 23% in r²SCAN+rVV10. For the face's state against the deepest, beside the enthalpy of segregation, in 15 cases (C, S, Si and H), rev-vdW-DF2 was off by a mean 0.29 eV (23% of their mean size), and by 56% in the changes between them, which missed our mark. The first figure is 25% in RPBE, 25% in BEEF-vdW and 30% in r²SCAN+rVV10. Those on a lattice site were off by 0.70 eV (50%) and 0.75 eV (79%), against measurements that we had marked beforehand as weak.", "For the barriers against measured ones, most of which are of diffusion in the bulk and were set beside the inner hop's, in 15 cases (C, H, N and O), rev-vdW-DF2 was off by a mean 0.24 eV (18% of their mean size), and by 34% in the changes between them, which missed our mark. The first figure is 17% in RPBE, 19% in BEEF-vdW and 19% in r²SCAN+rVV10.", "In random samples, the differences between a case's states and tops moved by a mean 0.01 eV (1% of their mean size) and at most 0.10 eV, in 174 cases, with two more k-points each way in rev-vdW-DF2. Lone atoms' formation energies then moved by a mean 0.01 eV (1% of their mean size) and at most 0.14 eV, in 171 cases. The Bader charges' grid wasn't tested.", "Our DFT code, a second code with its own datasets, differed on the energies between states and tops by a mean 0.02 eV (1% of their mean size) and at most 0.14 eV, in 122 cases, and in r²SCAN+rVV10 by a mean 0.02 eV (1% of their mean size) and at most 0.15 eV, in 122 cases. It didn't repeat the formation energies.", "On lattice sites, a larger slab moved those differences in rev-vdW-DF2 by a mean 0.11 eV (13% of their mean size) and at most 0.53 eV, in 18 cases, and the formation energies by a mean 0.09 eV (5% of their mean size) and at most 0.59 eV, in 20 cases.", "Between the atoms, a larger slab moved those differences in rev-vdW-DF2 by a mean 0.08 eV (4% of their mean size) and at most 0.37 eV, in 9 cases, and the formation energies by a mean 0.05 eV (4% of their mean size) and at most 0.20 eV, in 9 cases.", "With three times the starts, on the same potential, 1 of 119 states and 1 of 15 tops were new or over 0.05 eV lower."], "states": {"on the face": {"formation_energy_eV": {"from": "HF less ½ H2, in the gas", "rev-vdW-DF2": -1.16, "RPBE": -1.0, "BEEF-vdW": -1.18, "r²SCAN+rVV10": -1.26, "range": "0.26 eV, 23% of their mean size", "signs": "agree"}, "in_rev-vdW-DF2": {"depth_Å": -1.64, "height_over_the_clean_face's_outermost_atoms_Å": 1.67, "nearest_neighbours_Å": {"Si": [1.64]}, "bader_charge_e": -0.84, "largest_move_of_a_film_atom_Å": 0.07, "strain_energy_of_the_film_without_its_guests_on_the_structures_mesh_eV": 0.09, "wavenumbers_cm-1": "62 77 604", "it_and_its_neighbours_Å": "F 0.00 0.00 1.67; Si 0.00 0.00 0.03"}}, "shallow": {"formation_energy_eV": {"from": "HF less ½ H2, in the gas", "rev-vdW-DF2": 2.39, "RPBE": 2.8, "BEEF-vdW": 2.58, "r²SCAN+rVV10": 2.5, "range": "0.41 eV, 16% of their mean size", "signs": "agree"}, "energy_over_that_on_the_face_eV": {"rev-vdW-DF2": 3.55, "RPBE": 3.8, "BEEF-vdW": 3.76, "r²SCAN+rVV10": 3.76, "range": "0.25 eV, 7% of their mean size", "signs": "agree"}, "in_rev-vdW-DF2": {"depth_Å": 1.92, "height_over_the_clean_face's_outermost_atoms_Å": -2.34, "nearest_neighbours_Å": {"Si": [1.77, 1.97], "Co": [1.94]}, "bader_charge_e": -0.93, "largest_move_of_a_film_atom_Å": 0.99, "strain_energy_of_the_film_without_its_guests_on_the_structures_mesh_eV": 2.22, "wavenumbers_cm-1": "160 328 482", "it_and_its_neighbours_Å": "F 0.00 0.00 -2.34; Si 1.50 -0.88 -2.63; Co -0.95 0.54 -3.94; Si -0.61 0.34 -0.50"}}, "deep": {"formation_energy_eV": {"from": "HF less ½ H2, in the gas", "rev-vdW-DF2": 2.53, "RPBE": 2.95, "BEEF-vdW": 2.71, "r²SCAN+rVV10": 2.66, "range": "0.42 eV, 15% of their mean size", "signs": "agree"}, "energy_over_that_on_the_face_eV": {"rev-vdW-DF2": 3.69, "RPBE": 3.95, "BEEF-vdW": 3.89, "r²SCAN+rVV10": 3.91, "range": "0.26 eV, 7% of their mean size", "signs": "agree"}, "in_rev-vdW-DF2": {"depth_Å": 3.3, "height_over_the_clean_face's_outermost_atoms_Å": -3.66, "nearest_neighbours_Å": {"Si": [1.83, 1.83], "Co": [1.95]}, "bader_charge_e": -0.95, "largest_move_of_a_film_atom_Å": 0.6, "strain_energy_of_the_film_without_its_guests_on_the_structures_mesh_eV": 2.53, "wavenumbers_cm-1": "165 359 440", "it_and_its_neighbours_Å": "F 0.00 0.00 -3.66; Si 0.96 -1.27 -2.75; Si 0.93 1.25 -4.62; Co -1.95 -0.02 -3.68"}}}, "barriers": {"rates": "By transition-state theory for one atom, at kT/h over the highest in free energy of the top and the two states, with no tunnelling or count of equivalent paths. Only that atom vibrates, harmonically and as in rev-vdW-DF2, with modes under 50 cm⁻¹ raised to that. At a top it has the two modes across its own motion.", "°C": [200, 300, 400], "from the face to the shallow state": {"route": "PET-MAD's route has 3 saddles, of which DFT tried the highest 2.", "inward": {"barrier_eV": {"rev-vdW-DF2": 4.47, "RPBE": 4.6, "BEEF-vdW": 4.55, "r²SCAN+rVV10": 4.84, "range": "0.37 eV, 8% of their mean size"}, "rev-vdW-DF2_zero_point_change_to_the_top_eV": -0.01, "rev-vdW-DF2_prefactor_at_300_°C_per_s": "9.0e+11", "log10_rate_constant_per_s": {"rev-vdW-DF2": [-35.6, -27.3, -21.5], "RPBE": [-37.0, -28.4, -22.4], "BEEF-vdW": [-36.4, -28.0, -22.0], "r²SCAN+rVV10": [-39.5, -30.5, -24.2], "range": [3.9, 3.2, 2.7]}}, "outward": {"barrier_eV": {"rev-vdW-DF2": 0.92, "RPBE": 0.81, "BEEF-vdW": 0.79, "r²SCAN+rVV10": 1.08, "range": "0.29 eV, 32% of their mean size"}, "rev-vdW-DF2_zero_point_change_to_the_top_eV": -0.02, "rev-vdW-DF2_prefactor_at_300_°C_per_s": "5.9e+12", "log10_rate_constant_per_s": {"rev-vdW-DF2": [3.2, 4.9, 6.1], "RPBE": [4.4, 5.9, 6.9], "BEEF-vdW": [4.5, 6.0, 7.0], "r²SCAN+rVV10": [1.4, 3.4, 4.9], "range": [3.1, 2.6, 2.1]}}, "top_in_rev-vdW-DF2": {"depth_Å": 1.12, "height_over_the_clean_face's_outermost_atoms_Å": -1.08, "nearest_neighbours_Å": {"Si": [1.89], "Co": [2.03, 2.06]}, "bader_charge_e": -0.83, "largest_move_of_a_film_atom_Å": 2.12, "strain_energy_of_the_film_without_its_guests_on_the_structures_mesh_eV": 3.14, "wavenumbers_cm-1": "228 375", "it_and_its_neighbours_Å": "F 0.00 0.00 -1.08; Si 0.67 -0.37 0.65; Co -1.17 -1.60 -0.65; Co 0.78 1.86 -0.65"}, "minima_on_its_two_sides_in_rev-vdW-DF2": {"outer": {"is": "with one of the film's atoms moved by over 1.5 Å", "depth_Å": -0.47, "eV_against_the_top_on_the_structures_mesh": -0.52}, "inner": {"is": "shallow", "depth_Å": 1.92, "eV_against_the_top_on_the_structures_mesh": -0.96}}}, "from the shallow state to the deep state": {"route": "PET-MAD's route has 1 saddle.", "inward": {"barrier_eV": {"rev-vdW-DF2": 0.59, "RPBE": 0.56, "BEEF-vdW": 0.57, "r²SCAN+rVV10": 0.66, "range": "0.10 eV, 17% of their mean size"}, "rev-vdW-DF2_zero_point_change_to_the_top_eV": -0.01, "rev-vdW-DF2_prefactor_at_300_°C_per_s": "4.5e+12", "log10_rate_constant_per_s": {"rev-vdW-DF2": [6.4, 7.5, 8.3], "RPBE": [6.8, 7.9, 8.6], "BEEF-vdW": [6.7, 7.7, 8.5], "r²SCAN+rVV10": [5.8, 7.0, 7.8], "range": [1.0, 0.9, 0.8]}}, "outward": {"barrier_eV": {"rev-vdW-DF2": 0.46, "RPBE": 0.4, "BEEF-vdW": 0.44, "r²SCAN+rVV10": 0.5, "range": "0.10 eV, 22% of their mean size"}, "rev-vdW-DF2_zero_point_change_to_the_top_eV": -0.01, "rev-vdW-DF2_prefactor_at_300_°C_per_s": "4.6e+12", "log10_rate_constant_per_s": {"rev-vdW-DF2": [7.9, 8.7, 9.3], "RPBE": [8.5, 9.2, 9.7], "BEEF-vdW": [8.1, 8.9, 9.5], "r²SCAN+rVV10": [7.4, 8.4, 9.0], "range": [1.1, 0.8, 0.7]}}, "top_in_rev-vdW-DF2": {"depth_Å": 2.54, "height_over_the_clean_face's_outermost_atoms_Å": -2.86, "nearest_neighbours_Å": {"Si": [1.72], "Co": [1.96]}, "bader_charge_e": -0.92, "largest_move_of_a_film_atom_Å": 0.78, "strain_energy_of_the_film_without_its_guests_on_the_structures_mesh_eV": 2.72, "wavenumbers_cm-1": "259 512", "it_and_its_neighbours_Å": "F 0.00 0.00 -2.86; Si 1.68 -0.29 -2.63; Co -0.94 1.49 -3.72"}, "minima_on_its_two_sides_in_rev-vdW-DF2": {"outer": {"is": "shallow", "depth_Å": 1.92, "eV_against_the_top_on_the_structures_mesh": -0.66}, "inner": {"is": "deep", "depth_Å": 3.29, "eV_against_the_top_on_the_structures_mesh": -0.41}}}}, "run_times": ["rev-vdW-DF2 single points on a crystal at several volumes in VASP (3 atoms): 390 s on 16 vCPUs (AMD EPYC).", "RPBE single points on a crystal at several volumes in VASP (3 atoms): 37 s on 16 vCPUs (AMD EPYC).", "BEEF-vdW single points on a crystal at several volumes in VASP (3 atoms): 445 s on 16 vCPUs (AMD EPYC).", "r²SCAN+rVV10 single points on a crystal at several volumes in VASP (3 atoms): 148 s on 16 vCPUs (AMD EPYC).", "a search with the learned potential PET-MAD, 6 runs (48 to 49 atoms): 16 to 1,210 s each on 16 vCPUs (AMD EPYC, Intel Xeon).", "rev-vdW-DF2 relaxation of a slab in VASP, with the learned potential PET-MAD choosing the steps, 15 runs (48 to 49 atoms): 252 to 596 s each on 16 vCPUs (AMD EPYC, Intel Xeon).", "rev-vdW-DF2 single point on a slab in VASP, with Bader's charges by critic2, 6 runs (48 to 49 atoms): 323 to 617 s each on 16 vCPUs (AMD EPYC, Intel Xeon).", "RPBE, BEEF-vdW and r²SCAN+rVV10 single points on a slab in VASP, 6 runs (48 to 49 atoms): 1,503 to 1,822 s each on 16 vCPUs (AMD EPYC, Intel Xeon).", "rev-vdW-DF2 test for spin in VASP (48 atoms): 543 s on 16 vCPUs (Intel Xeon).", "rev-vdW-DF2 test for spin, force constants of a guest, and single point without it in VASP, 5 runs (49 atoms): 959 to 1,459 s each on 16 vCPUs (AMD EPYC, Intel Xeon).", "rev-vdW-DF2 search for a saddle in VASP, with the learned potential PET-MAD choosing the steps, 4 runs (49 atoms): 553 to 769 s each on 16 vCPUs (AMD EPYC).", "rev-vdW-DF2 relaxations from a saddle's two sides in VASP, with the learned potential PET-MAD choosing the steps, 2 runs (49 atoms): 1,086 to 1,454 s each on 16 vCPUs (AMD EPYC).", "rev-vdW-DF2 relaxation of a molecule, and its single points in four functionals, in VASP, 2 runs (2 atoms): 132 to 278 s each on 16 vCPUs (AMD EPYC, Intel Xeon)."]}